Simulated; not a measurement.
{"formula": "Ba2Ni5Si4", "space_group": "C2/m", "property": "optical response and colour of a metal", "method": {"name": "r²SCAN", "program": "dft", "known_error": "In our tests on 21 metals, its reflectance near 633 nm missed the measured one by 4 percentage points in the median, but by 19 to 28 in copper, TiN and AuAl₂, and in an earlier test by 38 in VN."}, "notes": ["The spectrum is that of independent particles, without local fields or spin–orbit coupling. The free electrons' damping isn't calculated, but taken as 0.1 eV. The transitions between bands are smeared by 0.1 eV, and their lifetimes, which would smooth peaks and dips, are left out.", "A reflectance is a flat surface's at normal incidence, and the colour is that of its mirror reflection in daylight. They and ε are means over polarisations. The film is free-standing and has that mean ε, and the sunlight is AM1.5G. The sphere is far smaller than the wavelength, and a value for a range is a mean over photon energy.", "The lowest plasmon is taken as the first energy at which ε₁ rises through zero with an ε₂ under 2, or under 5 if that zero is sharp. The strongest peak of energy loss can lie far higher. Over 8 eV ε₁ often grazes zero, so the plasmon can be many eV wide, and another zero could have counted. Its energy hasn't been tested against measurement."], "values": {"unscreened_plasma_energy_of_free_electrons_eV": 3.03, "least_unscreened_plasma_energy_over_polarisations_eV": 1.86, "polarisation_of_plasmon_and_onset": "in the direction in which the crystal conducts best", "lowest_plasmon_eV": 12.28, "interband_onset_eV": null, "reflectance_percent": {"450 nm": 37, "550 nm": 44, "633 nm": 51, "650 nm": 52}, "permittivity_at_633_nm": {"ε1": -1.6, "ε2": 12}, "interband_ε2": {"0.5 eV": 60, "0.75 eV": 33, "1 eV": 25, "1.25 eV": 18, "1.5 eV": 15, "2 eV": 12, "3 eV": 8.1, "5 eV": 6.8}, "plasmonic_quality_−ε1/ε2_at_633_nm": 0.13, "colour_CIELAB": {"L*": 73, "a*": 2, "b*": 9, "C*": 9}, "sunlight_absorbed_by_an_opaque_piece_percent": 48, "daylight_through_a_10_nm_film_percent": 39, "width_of_hyperbolic_range_eV": 0.0, "absorption_of_a_small_sphere_in_water_um2_per_um3": {"400 to 700 nm": 23, "700 to 1350 nm": 6.8}, "mean_interband_ε2_from_800_to_2500_nm": 27}, "structure": {"cell": {"a": 12.304, "b": 3.959, "c": 9.407, "beta": 118.62}, "sites": [["Ba", "4i", 0.3251, 0, 0.356], ["Ni", "2a", 0, 0, 0], ["Ni", "4i", 0.1714, 0, 0.9331], ["Ni", "4i", 0.4539, 0, 0.8026], ["Si", "4i", 0.0252, 0, 0.2835], ["Si", "4i", 0.3634, 0, 0.9615]], "relaxed_in": "r²SCAN", "starting_structure": "a calculated one, made by putting other elements into a structure from the Materials Project or the Crystallography Open Database and relaxing it with the learned potential PET-OMat"}, "ground_state": {"method": "r²SCAN", "program": "dft", "energy_above_hull_meV_per_atom": 8, "magnetic_order": "none"}, "notes_on_the_results": {"notes": ["The free electrons' plasma energy is 3.03 eV (4.3 along b, 2.3 at 25° from a and 1.9 at 53° from c). The plasmon is given for light polarised in the direction in which the crystal conducts best. That polarisation's ε₁ first rises through zero at 2.77 eV, but with an ε₂ of 7.4 that is too damped to count as a plasmon. The lowest zero that is sharp, or has little loss, is the plasmon at 12.28 eV.", "For light polarised in the direction in which the crystal conducts best, the ε₂ of the transitions between bands is already over 1 at 0.3 eV, the lowest energy that is looked at, so no onset is given. A clear window, in which it stays under 1 just above the plasmon, is looked for only where the plasmon lies under 5 eV.", "At 633 nm, by axis, ε is −5.4 + 11i along b, −3.9 + 12i at 6° from a and 4.4 + 15i nearly perpendicular to the ab plane. Depending on the polarisation, the reflectance runs from 45 to 56%, a contrast of 12 points by the unrounded values.", "The absorption of a small sphere of it in water has no strong, clear peak between 0.5 and 5 eV, but rises to 54 μm² per μm³ by 5 eV. The sphere's plasmon needs ε₁ near −3.5 and a small ε₂.", "From 0.3 eV, the lowest energy that is looked at, to 2.77 eV, ε₁ is negative for one polarisation and positive for another, and that is the widest of several such stretches. But to count as hyperbolic it has to be larger in size than ε₂ in both, and no such range is 0.05 eV wide. Within that stretch it comes nearest at 1.24 eV, where ε is −14 + 19i along b and 9.6 + 14i nearly perpendicular to the ab plane."]}, "run_times": {"this_property": ["r²SCAN single point with independent-particle optics (11 atoms, 300 k-points, 159 bands, k·p interpolation between the k-points): 75 s on 16 vCPUs (AMD EPYC)."]}}